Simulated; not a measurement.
{"molecule": "OsBr3", "what": "How osmium tribromide ionises, takes up an electron and breaks into ions, in the gas", "formula": "Br3Os", "about": "Each species is calculated as one molecule in vacuum, in its lowest form found. Molecules are chosen to fill series, and some have never been made.", "series": ["The ions of MBr3, in the gas", "The ions of OsX3, in the gas", "The ions of OsBrₙ, in the gas", "Ions by the loss of Br from MBr3, in the gas", "Ions by the loss of X from OsX3, in the gas", "Ions by the loss of Br from OsBrₙ, in the gas"], "method": {"program": "PySCF 2.15.1, with density fitting. Our own code converges most of its orbitals, by direct minimisation, moves the atoms, and does some of its sums in a faster order.", "structures": "Relaxed in ωB97X-D3(BJ) and def2-TZVP (def2-SVP on C and H past 12 atoms), with core potentials beyond Kr, and with diffuse s and p functions for an anion. Differences of its forces gave the harmonic vibrations. Hirshfeld's charges and spins rest on spherical, spin-restricted Hartree–Fock atoms in their ground configurations, with fractional fillings.", "search": "A neutral's shapes, conformers and spins were searched with the learned potential OrbMol-v2, and then with DFT. Each ion was relaxed in its likely spins, first in def2-SVP, from the neutral's structure, from forms that the potential proposed and, with up to 8 atoms, from stretched and bent ones. It's the lowest form that any start reached, even if its bonds changed. Other isomers weren't searched for, and may lie lower.", "energies": "Differences of single points on those structures, with all electrons and scalar relativity (X2C), in x2c-TZVPPall with diffuse s, p and d functions (on H, x2c-TZVPall with a diffuse s). Each electronic state is the lowest found in ωB97X-D3(BJ), and the other methods start from it. Open shells are unrestricted, and so is a singlet where that was found to lower it. The main method is ωB97M-V, whose VV10 term is added after convergence, and B2GP-PLYP is a double hybrid. Each species has the spin that is lowest in ωB97M-V, unless all three other functionals put another lower. PBE0, and r²SCAN more so, tend to spread a hole or an extra electron too widely, which makes such ions too stable. An anion counts only if it holds its electron, in ωB97M-V and at its own structure, since the energy of one that doesn't depends on the basis.", "CCSD(T)": "On BHandHLYP's determinant of the same state, in x2c-QZVPPall with diffuse s to f functions (on H, x2c-TZVPPall with diffuse s and p). The empty orbitals are cut to the natural ones with fillings over about 10⁻⁴, and MP2 adds the rest. The valence is correlated, with the outer core of groups 1 to 12 and the filled d shell of groups 13 and 14. It isn't extrapolated to a complete basis.", "shared_terms": "Every method's value includes the same spin–orbit shift, from two-component X2C with Boettger's screening, in a split-valence basis, with 30% exact and 70% non-collinear Slater exchange, whose spin part is scaled where a transition metal's spin would otherwise change. In tests that scaling itself lowered a state by up to 0.14 eV (2% of an ionisation energy), and which states had it isn't recorded. The shift can also miss much of a degenerate level's lowering, which matters most in small radicals of heavy metals. Adiabatic values and thresholds are for 0 K, with the same unscaled zero-point energies. Vertical ones have none. An affinity is positive where the anion lies below the neutral."}, "checks_against_measurements": ["On 24 measured vertical ionisation energies of transition metals' compounds (d⁰ and d¹⁰ halides and oxides, metallocenes and two carbonyls), ωB97M-V is off by a mean of 0.22 eV (2.3%), which passes the limit of 5% that was set beforehand, as do its trends. It had no case like this one, so this counts as unchecked.", "On 23 measured adiabatic ionisation energies of transition metals' compounds (small oxides, carbonyls, Cp compounds and three monofluorides), ωB97M-V is off by a mean of 0.22 eV (2.9%), which passes the limit of 5% that was set beforehand, as do its trends. It had no case like this one, so this counts as unchecked.", "On 36 measured adiabatic electron affinities of transition metals' compounds (mostly oxides and carbonyls, with only two halides), ωB97M-V is off by a mean of 0.20 eV (9.8%), which passes the limit of 12% that was set beforehand, as do its trends. It had no case like this one, so this counts as unchecked.", "On 14 measured vertical detachment energies (two thirds of them of metal halides' closed-shell anions), ωB97M-V is off by a mean of 0.13 eV (2.7%), but that is too few to judge. It gave no value for 1 more. Its mean signed error is -2.0%, and its largest is 0.22 eV. Its differences between related molecules are 17% off, and 5 of the 5 that are clearly not zero have the right sign. The other methods' mean errors are PBE0-D3(BJ) 11.1% on 14, r²SCAN-D4 15.0% on 14, B2GP-PLYP-D3(BJ) 5.4% on 14, CCSD(T) 1.2% on 14.", "On 16 measured thresholds of dissociative ionisation (of halomethanes, three hydrides and three carbonyls), ωB97M-V is off by a mean of 0.25 eV (2.1%), which passes the limit of 3% that was set beforehand, as do its trends. It had no case like this one, so this counts as unchecked.", "Vertical affinities and the other thresholds have no check of their own."], "check_of_the_search": "120 of these molecules, of up to 25 atoms, were drawn at random and calculated again from other starts, with twice the search. Of 63 main-group ones, 59 kept their ionisation energies and adiabatic affinity within 0.05 eV (about 0.5% of an ionisation energy), and in 1 a value changed by over 0.2 eV or only one search found the ion. Of 57 with a transition metal, 54 kept their ionisation energies and adiabatic affinity within 0.05 eV (about 0.5% of an ionisation energy), and in none a value changed by over 0.2 eV or only one search found the ion.", "check_in_a_second_code": "Psi4 1.11 repeated ωB97M-V's single points for 56 small molecules drawn at random, from its own first guess and with no search for the electronic state. Of 99 adiabatic ionisation energies and affinities, 88 agree within 0.02 eV (about 0.2% of an ionisation energy, or 1% of an affinity), and 9 differ by over 0.1 eV. In 8 of those Psi4's total energies are the higher, as they would be if it stopped in a higher state. The median difference is 0.3 meV. ", "ionisation": {"vertical_ionisation_energy": {"eV": {"ωB97M-V": 9.05, "PBE0-D3(BJ)": 8.73, "r²SCAN-D4": 8.64, "B2GP-PLYP-D3(BJ)": 8.75, "CCSD(T)": 8.87}, "agreement": "They agree on its sign, and span 0.41 eV (5% of ωB97M-V's).", "of_which_eV": {"spin–orbit": 0.01}}, "adiabatic_ionisation_energy": {"eV": {"ωB97M-V": 8.61, "PBE0-D3(BJ)": 8.37, "r²SCAN-D4": 8.2, "B2GP-PLYP-D3(BJ)": 8.21, "CCSD(T)": 8.44}, "agreement": "They agree on its sign, and span 0.41 eV (5% of ωB97M-V's).", "of_which_eV": {"zero-point": 0.01, "spin–orbit": -0.03}}, "the_ion's_relaxation_from_the_neutral's_structure_in_ωB97M-V_eV": -0.42, "the_orbital_that_is_emptied_in_ωB97M-V": {"percent_on": {"Os 5d": 82, "Os 6s": 16}, "rms_radius_Å": 1.2, "without_that_electron_it_is_a": "quintet"}}, "attachment": {"vertical_electron_affinity": {"eV": {"ωB97M-V": 2.81, "PBE0-D3(BJ)": 2.64, "r²SCAN-D4": 2.5, "B2GP-PLYP-D3(BJ)": 2.6, "CCSD(T)": 2.75}, "agreement": "They agree on its sign, and span 0.31 eV (11% of ωB97M-V's).", "of_which_eV": {"spin–orbit": -0.02}}, "adiabatic_electron_affinity": {"eV": {"ωB97M-V": 3.24, "PBE0-D3(BJ)": 2.99, "r²SCAN-D4": 2.82, "B2GP-PLYP-D3(BJ)": 2.98, "CCSD(T)": 3.17}, "agreement": "They agree on its sign, and span 0.42 eV (13% of ωB97M-V's).", "of_which_eV": {"zero-point": 0.02, "spin–orbit": -0.06}}, "anion's_vertical_detachment_energy": {"eV": {"ωB97M-V": 3.82, "PBE0-D3(BJ)": 3.51, "r²SCAN-D4": 3.43, "B2GP-PLYP-D3(BJ)": 3.64, "CCSD(T)": 3.66}, "agreement": "They agree on its sign, and span 0.39 eV (10% of ωB97M-V's).", "of_which_eV": {"spin–orbit": -0.03}}, "the_ion's_relaxation_from_the_neutral's_structure_in_ωB97M-V_eV": -0.45, "the_extra_electron's_orbital_in_the_relaxed_anion_in_ωB97M-V": {"percent_on": {"Os 5d": 82, "Os 6s": 17}, "rms_radius_Å": 1.3, "without_that_electron_it_is_a": "sextet"}}, "breaking": {"a_threshold_is": "The least energy that an electron has to bring, for two parts at rest in their lowest forms. An ion can appear later than that, since no barrier or rate of breaking is calculated, and attachment happens only at the molecule's resonances, which aren't calculated either. A negative threshold means that the step gives out energy. To break a bond into neutrals or an ion pair, an electron usually has to excite the molecule first, which can take several eV more than the energy given. Only the breaks that are listed were calculated, and another, such as one within a ligand or the loss of H2 or HX, may need less.", "breaks": [{"parts": [{"species": "OsBr2", "name": "osmium dibromide", "spins": {"OsBr2": "quintet", "OsBr2⁺": "sextet", "OsBr2⁻": "quartet"}, "in_ωB97M-V_eV": {"adiabatic ionisation energy": 9.27, "adiabatic electron affinity": 2.79}}, {"species": "Br", "name": "bromine atom", "spins": {"Br": "doublet", "Br⁺": "triplet", "Br⁻": "singlet"}, "in_ωB97M-V_eV": {"adiabatic ionisation energy": 11.71, "adiabatic electron affinity": 3.23}}], "thresholds": [{"bond dissociation energy at 0 K": "OsBr3 → OsBr2 + Br", "eV": {"ωB97M-V": 2.33, "PBE0-D3(BJ)": 2.75, "r²SCAN-D4": 3.17, "B2GP-PLYP-D3(BJ)": 2.71, "CCSD(T)": 2.49}, "agreement": "They agree on its sign, and span 0.84 eV (36% of ωB97M-V's).", "of_which_eV": {"zero-point": -0.02, "spin–orbit": -0.05}}, {"dissociative ionisation": "e⁻ + OsBr3 → OsBr2⁺ + Br + 2 e⁻", "eV": {"ωB97M-V": 11.6, "PBE0-D3(BJ)": 11.54, "r²SCAN-D4": 11.69, "B2GP-PLYP-D3(BJ)": 11.69, "CCSD(T)": 11.5}, "agreement": "They agree on its sign, and span 0.19 eV (2% of ωB97M-V's).", "of_which_eV": {"zero-point": -0.02, "spin–orbit": -0.1}, "dissociation_energy_of_OsBr3⁺_into_these_in_ωB97M-V_eV": 3.0}, {"dissociative ionisation": "e⁻ + OsBr3 → OsBr2 + Br⁺ + 2 e⁻", "eV": {"ωB97M-V": 14.04, "PBE0-D3(BJ)": 14.5, "r²SCAN-D4": 14.99, "B2GP-PLYP-D3(BJ)": 14.38, "CCSD(T)": 14.16}, "agreement": "They agree on its sign, and span 0.95 eV (7% of ωB97M-V's).", "of_which_eV": {"zero-point": -0.02, "spin–orbit": -0.1}, "dissociation_energy_of_OsBr3⁺_into_these_in_ωB97M-V_eV": 5.44}, {"dissociative attachment": "e⁻ + OsBr3 → OsBr2⁻ + Br", "eV": {"ωB97M-V": -0.46, "PBE0-D3(BJ)": -0.03, "r²SCAN-D4": 0.19, "B2GP-PLYP-D3(BJ)": -0.14, "CCSD(T)": -0.36}, "agreement": "They disagree on its sign, and span 0.65 eV (141% of ωB97M-V's).", "of_which_eV": {"zero-point": -0.03, "spin–orbit": -0.19}, "dissociation_energy_of_OsBr3⁻_into_these_in_ωB97M-V_eV": 2.79}, {"dissociative attachment": "e⁻ + OsBr3 → OsBr2 + Br⁻", "eV": {"ωB97M-V": -0.9, "PBE0-D3(BJ)": -0.51, "r²SCAN-D4": -0.15, "B2GP-PLYP-D3(BJ)": -0.52, "CCSD(T)": -0.77}, "agreement": "They agree on its sign, and span 0.75 eV (83% of ωB97M-V's).", "of_which_eV": {"zero-point": -0.02, "spin–orbit": 0.1}, "dissociation_energy_of_OsBr3⁻_into_these_in_ωB97M-V_eV": 2.34}, {"ion pair": "e⁻ + OsBr3 → OsBr2⁺ + Br⁻ + e⁻", "eV": {"ωB97M-V": 8.37, "PBE0-D3(BJ)": 8.28, "r²SCAN-D4": 8.37, "B2GP-PLYP-D3(BJ)": 8.46, "CCSD(T)": 8.24}, "agreement": "They agree on its sign, and span 0.22 eV (3% of ωB97M-V's).", "of_which_eV": {"zero-point": -0.02, "spin–orbit": 0.05}}]}], "notes": ["In ωB97M-V the lowest dissociative ionisation here is e⁻ + OsBr3 → OsBr2⁺ + Br + 2 e⁻, at 11.60 eV. It's the lowest in the other methods too.", "In ωB97M-V the lowest dissociative attachment here is e⁻ + OsBr3 → OsBr2 + Br⁻, at -0.90 eV. It's the lowest in the other methods too."]}, "structures": [{"species": "OsBr3", "spin": "quartet", "⟨S²⟩_in_ωB97M-V": 3.77, "spins_relaxed": ["doublet", "quartet", "sextet"], "electronic_energies_of_other_low_spins_over_this_one_eV": {"doublet": {"ωB97M-V": 0.56, "PBE0-D3(BJ)": 0.54, "r²SCAN-D4": 0.53, "B2GP-PLYP-D3(BJ)": 0.61, "note": "This is a mixture of spins (⟨S²⟩ is 1.00 in ωB97M-V), so the pure doublet's gap may differ much."}}, "starts_relaxed": {"by the learned potential": 54, "by DFT": 16}, "in_ωB97X-D3(BJ)": {"parts": [{"part": "Os", "count": 1, "Hirshfeld_charge_e": 0.23, "Hirshfeld_spin": 2.28}, {"part": "Br", "count": 2, "distances_Å": {"Os–Br": 2.346}, "Hirshfeld_charge_e": -0.1, "Hirshfeld_spin": 0.24}, {"part": "Br", "count": 1, "distances_Å": {"Os–Br": 2.301}, "Hirshfeld_charge_e": -0.02, "Hirshfeld_spin": 0.25}], "angles_degrees": {"Br–Os–Br": [106, 148]}, "zero_point_energy_eV": 0.064, "harmonic_wavenumbers_cm⁻¹": "34 67 67 255 303 307", "atoms_Å": "Os 0.000 0.000 0.000; Br 1.147 -2.023 0.306; Br -2.031 1.169 0.109; Br 1.568 1.517 -0.730"}}, {"species": "OsBr3⁺", "spin": "triplet", "⟨S²⟩_in_ωB97M-V": 2.02, "spins_relaxed": ["singlet", "triplet", "quintet"], "electronic_energies_of_other_low_spins_over_this_one_eV": {"singlet": {"ωB97M-V": 0.35, "PBE0-D3(BJ)": 0.31, "r²SCAN-D4": 0.24, "B2GP-PLYP-D3(BJ)": 0.33, "note": "This is a mixture of spins (⟨S²⟩ is 1.03 in ωB97M-V), so the pure singlet's gap may differ much. It's probably about twice as large."}, "quintet": {"ωB97M-V": 0.39, "PBE0-D3(BJ)": 0.32, "r²SCAN-D4": 0.41, "B2GP-PLYP-D3(BJ)": 0.51}}, "starts_relaxed": {"by the learned potential": 54, "by DFT": 22}, "in_ωB97X-D3(BJ)": {"parts": [{"part": "Os", "count": 1, "Hirshfeld_charge_e": 0.34, "Hirshfeld_spin": 1.5}, {"part": "Br", "count": 3, "distances_Å": {"Os–Br": 2.246}, "Hirshfeld_charge_e": 0.22, "Hirshfeld_spin": 0.17}], "angles_degrees": {"Br–Os–Br": [120]}, "zero_point_energy_eV": 0.077, "harmonic_wavenumbers_cm⁻¹": "53 79 80 299 362 362", "atoms_Å": "Os 0.000 0.000 0.000; Br 0.600 -2.114 0.463; Br -2.131 0.650 0.286; Br 1.532 1.462 -0.748"}}, {"species": "OsBr3⁻", "spin": "quintet", "⟨S²⟩_in_ωB97M-V": 6.02, "spins_relaxed": ["singlet", "triplet", "quintet"], "electronic_energies_of_other_low_spins_over_this_one_eV": {"triplet": {"ωB97M-V": 0.56, "PBE0-D3(BJ)": 0.57, "r²SCAN-D4": 0.56, "B2GP-PLYP-D3(BJ)": 0.51}}, "starts_relaxed": {"by the learned potential": 54, "by DFT": 21}, "in_ωB97X-D3(BJ)": {"parts": [{"part": "Os", "count": 1, "Hirshfeld_charge_e": 0.05, "Hirshfeld_spin": 3.21}, {"part": "Br", "count": 3, "distances_Å": {"Os–Br": 2.459}, "Hirshfeld_charge_e": -0.35, "Hirshfeld_spin": 0.27}], "angles_degrees": {"Br–Os–Br": [120]}, "zero_point_energy_eV": 0.048, "harmonic_wavenumbers_cm⁻¹": "32 33 62 203 223 223", "atoms_Å": "Os 0.000 0.000 0.000; Br 0.763 -2.231 0.700; Br -2.081 0.927 0.923; Br 1.316 1.294 -1.623"}}], "run_times": ["search over shapes, conformers and spins, with the learned potential OrbMol-v2, 2 runs (3 to 4 atoms): 14 to 19 s each on 4 vCPUs (AMD EPYC, Intel Xeon).", "ωB97X-D3(BJ) relaxations of a neutral species, with its vibrations, and its single points in four functionals and with spin–orbit coupling, and its ions at that structure, its Hartree–Fock orbitals and its dipole in small fields, in PySCF (4 atoms): 2,627 s on 8 vCPUs (AMD EPYC).", "CCSD(T) in a quadruple-zeta basis, in PySCF, 6 runs (4 atoms): 709 to 1,717 s each on 16 vCPUs (AMD EPYC, Intel Xeon).", "search over the ions' shapes, conformers and spins, with the learned potential OrbMol-v2, 2 runs (3 to 4 atoms): 21 to 27 s each on 4 vCPUs (AMD EPYC).", "ωB97X-D3(BJ) relaxations of a cation, with its vibrations, and its single points in four functionals and with spin–orbit coupling, in PySCF (4 atoms): 1,951 s on 8 vCPUs (AMD EPYC).", "ωB97X-D3(BJ) relaxations of an anion, with its vibrations, and its single points in four functionals and with spin–orbit coupling, in PySCF (4 atoms): 3,930 s on 8 vCPUs (AMD EPYC).", "ωB97X-D3(BJ) relaxations of a neutral species, with its vibrations, and its single points in four functionals and with spin–orbit coupling, and its ions at that structure, its Hartree–Fock orbitals and its dipole in small fields, in PySCF, 2 runs (1 to 3 atoms): 18 to 1,281 s each on 4 vCPUs (AMD EPYC).", "CCSD(T) in a quadruple-zeta basis, in PySCF, 6 runs (3 atoms): 344 to 812 s each on 8 vCPUs (AMD EPYC).", "ωB97X-D3(BJ) relaxations of a cation, with its vibrations, and its single points in four functionals and with spin–orbit coupling, in PySCF, 2 runs (1 to 3 atoms): 17 to 953 s each on 4 vCPUs (AMD EPYC).", "ωB97X-D3(BJ) relaxations of an anion, with its vibrations, and its single points in four functionals and with spin–orbit coupling, in PySCF, 2 runs (1 to 3 atoms): 22 to 1,432 s each on 4 vCPUs (AMD EPYC).", "CCSD(T) in a quadruple-zeta basis, in PySCF, 3 runs (1 atoms): 13 to 16 s each on 4 vCPUs (AMD EPYC)."]}